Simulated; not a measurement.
{"formula": "Mg2FeRuO6", "space_group": "R3", "property": "quasiparticle band gap", "method": {"name": "G₀W₀ from r²SCAN, without phonons or spin–orbit coupling", "program": "VASP 6.6.1", "known_error": "In our tests on 16 magnetic insulators of 3d metals, G₀W₀ from r²SCAN missed the measured gap, mostly an optical one, by 0.35 eV on average and by 1.1 at worst, and was usually too narrow."}, "notes": ["The d orbitals of Fe are filled as in the ground state, but neither r²SCAN nor G₀W₀ has a U.", "The least direct gap is taken within one spin.", "Spin–orbit coupling on Ru could move the gap by tenths of an eV or more, either way.", "VASP gives the quasiparticle levels, in the ground state's magnetic order, and our own scripts extrapolate them in k-points and basis and interpolate them between k-points.", "Coordinates of k are in the reciprocal axes of the conventional cell.", "The remaining notes are on the crystal's structure and ground state.", "r²SCAN+U can choose the wrong magnetic order, or give one to a crystal that really has none."], "caution": "Some of these results are doubtful; see the notes after them.", "structure": {"cell": {"a": 5.091, "c": 13.684}, "sites": [["Mg", "3a", 0, 0, 0], ["Mg", "3a", 0, 0, 0.4977], ["Fe", "3a", 0, 0, 0.2115], ["Ru", "3a", 0, 0, 0.7031], ["O", "9b", 0.0395, 0.3448, 0.772], ["O", "9b", 0.0416, 0.6826, 0.2743]], "relaxed_in": "r²SCAN+U (U = 2.5 eV on Fe)", "starting_structure": "a calculated one from the Alexandria database"}, "values": {"band_gap_eV": 1.87, "gap_type": null, "valence_top_at": "zone-boundary point k = (0, 0.5, 1)", "conduction_bottom_at": "zone-boundary point k = (0.5, 0, 0.5)", "least_direct_gap_eV": 2.06, "least_direct_gap_at": "near k = (0, 0, 1)", "numerical_error_eV": 0.06, "band_gap_with_spin_orbit_eV": null, "band_gap_in_r²SCAN_eV": 1.21, "distance_between_the_two_spins'_valence_tops_eV": 0.07, "distance_between_the_two_spins'_conduction_bottoms_eV": 0.63, "quasiparticle_weight_at_valence_top": 0.7, "quasiparticle_weight_at_conduction_bottom": 0.68}, "ground_state": {"method": "r²SCAN+U", "program": "our DFT code", "energy_above_hull_meV_per_atom": 6, "band_gap_eV": 1.22, "magnetic_order": "ferrimagnetic"}, "notes_on_the_results": {"notes": ["The valence top is in the minority spin, and the conduction bottom in the other.", "The valence top of the minority spin lies 0.07 eV above the other spin's, and the conduction bottom of the majority spin lies 0.63 eV below the other spin's. So either spin may have the valence top, whichever is named here. The two bottoms lie 0.84 eV apart in r²SCAN+U and 0.36 eV apart in r²SCAN.", "By their charge within the atoms' spheres, at the nearest k-points that were calculated, the states at the top are 44% O p and 37% Ru d, and those at the bottom 64% Ru d and 17% O p. Those at the other spin's bottom are 72% Fe d. In these runs r²SCAN's own gap is 1.21 eV. The electrons' permittivity ε∞, in the RPA on r²SCAN's orbitals, is 7.5 on the finest mesh, and 8.3 on the one before. The quasiparticles' weights Z are 0.70 at the top and 0.68 at the bottom.", "Convergence: meshes of 8 and 16 k-points, with the screening and the empty bands cut off at 100 eV, put the two edge states 1.83 eV apart. Extrapolating the mesh changes that by +0.01 eV, and extrapolating the basis by +0.03 eV. These steps are numerical, and only their sum is G₀W₀'s gap. The basis's effect was found on a coarse mesh, with cutoffs of up to 400 eV, and carried to these states by a fit on their orbitals. The gap's numerical error is about ±0.06 eV, mostly from the basis. The error of the conduction bottoms' distance is about ±0.07 eV.", "With spin–orbit coupling and the spins along c, the gap is 1.84 eV and the two spins' conduction bottoms lie 0.68 eV apart. The shifts are those of like states in self-consistent r²SCAN+U, at the edges' k-points and others near them in energy. That run has a U of 4 eV, starts from the collinear filling of the d orbitals, and tries no other. These values with the coupling are unsure, since on Ru the coupling may be strong enough to reorder a shell or to bring another level to the gap, which such shifts would miss.", "The remaining notes are on the crystal's structure and ground state.", "The ground state leaves out spin–orbit coupling, which is strong on Ru, and can change or remove the moments, and with them the order and any gap."]}, "run_times": {"this_property": ["VASP, G₀W₀@r²SCAN quasiparticle energies with ground states in r²SCAN+U and r²SCAN, 4 runs (10 atoms, spin-polarised): from 2.3 min (4 k-points, 272 bands, 100 eV screening cutoff) to 8.2 min (4 k-points, 1,024 bands, 260 eV screening cutoff) on 16 vCPUs, summing to 17 min.", "VASP, G₀W₀@r²SCAN quasiparticle energies with ground states in r²SCAN+U and r²SCAN (10 atoms, 4 k-points, 1,920 bands, 400 eV screening cutoff, spin-polarised): 18 min on 32 vCPUs (AMD EPYC).", "VASP, r²SCAN+U band energies with and without spin–orbit coupling, including ground states in r²SCAN+U and r²SCAN (10 atoms, 4 k-points, spin-polarised): 7.5 min on 16 vCPUs (AMD EPYC).", "Together these used 16 vCPU-hours."]}}